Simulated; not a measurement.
{"formula": "AgZnF4", "space_group": "P2_1/c", "property": "phonon spectrum", "method": {"name": "harmonic phonons by finite displacements in r²SCAN", "program": "The DFT code for the forces and phonopy 4.13 for the interpolation, with our own scripts for the force constants and sums", "known_error": "In our tests of r²SCAN on magnetic insulators, mostly with a U, the highest optical frequency at Γ, without any longitudinal shift, was typically 1% from the measured one and at worst 35% (17 crystals), and the entropy, which lacks the spins' part, up to 22% too low (4)."}, "notes": ["The force constants are from frozen waves at 10 distinct wavevectors, on a superlattice that is at least 13 Å across.", "Its magnetic state has less symmetry than its space group, as has any distortion that comes with it, which can split modes, and where it makes two kinds of one named point, the softer is listed.", "The LO–TO splitting is from Born charges and ε∞ found by perturbation theory with PBEsol+U, on the crystal as relaxed in PBEsol+U, with a U of 5 eV on Ag, so the longitudinal modes and the highest frequency are less sure than the rest.", "The optical frequencies at Γ are without the shift of the longitudinal modes.", "The sums over the modes are given whether or not the crystal survives to each temperature, and leave out anharmonicity, thermal expansion and the spins' part.", "An instability between the calculated wavevectors could be missed, as could a weak one to a uniform strain.", "The Debye temperature is that of a Debye spectrum with the same mean frequency, and can lie far from the usual one, which rests on the sound waves.", "The dispersion's lines are in the reciprocal axes of the conventional cell, and run from Γ up to the wave that doubles the primitive cell. A point with * is interpolated, which is least sure for the lowest branches, and can make a real mode imaginary. At ζ = 0 the longitudinal modes have their shift for that direction.", "Wavevectors q are in the reciprocal axes of the conventional cell.", "The remaining notes are on the crystal's structure and ground state.", "r²SCAN can choose the wrong magnetic order, or give one to a crystal that really has none."], "caution": "The crystal's structure or ground state is in some doubt; see the notes after the results.", "values": {"has_imaginary_modes": false, "highest_frequency_cm-1": 534, "optical_frequencies_at_gamma_cm-1": [63, 69, 70, 108, 118, 123, 124, 141, 147, 151, 161, 169, 169, 169, 207, 214, 218, 219, 231, 253, 273, 298, 315, 317, 319, 326, 359, 361, 362, 458, 496, 500, 501], "highest_longitudinal_frequency_at_gamma_cm-1": 534, "frequencies_at_zone_boundary_cm-1": {"q = (0, 0, 1/2)": [47, 48, 58, 59, 108, 108, 113, 113, 146, 146, 158, 158, 165, 165, 177, 178, 190, 190, 217, 218, 229, 231, 239, 241, 304, 304, 328, 329, 341, 341, 382, 383, 478, 478, 503, 503], "q = (0, 1/2, 0)": [52, 52, 63, 63, 85, 85, 127, 127, 129, 129, 145, 145, 165, 165, 174, 174, 183, 183, 206, 206, 227, 227, 285, 285, 290, 290, 317, 317, 331, 331, 362, 362, 490, 490, 520, 520], "q = (1/2, 0, 0)": [53, 66, 72, 74, 81, 112, 115, 131, 136, 146, 155, 158, 159, 166, 170, 172, 185, 189, 199, 214, 239, 246, 251, 262, 265, 308, 312, 329, 354, 355, 355, 370, 484, 488, 509, 517], "q = (1/2, 1/2, 1/2)": [56, 56, 76, 76, 89, 89, 104, 104, 113, 113, 147, 147, 151, 151, 170, 170, 171, 171, 226, 226, 244, 244, 260, 260, 313, 313, 324, 324, 359, 359, 367, 367, 482, 482, 500, 500], "q = (0, 1/2, 1/2)": [60, 60, 82, 82, 100, 100, 109, 109, 130, 130, 143, 143, 157, 157, 178, 178, 203, 203, 209, 209, 253, 253, 264, 264, 282, 282, 309, 309, 354, 354, 356, 356, 491, 491, 512, 512], "q = (1/2, 1/2, 0)": [65, 65, 75, 75, 88, 88, 113, 113, 127, 127, 153, 153, 157, 157, 166, 166, 201, 201, 215, 215, 236, 236, 261, 261, 293, 293, 322, 322, 345, 345, 378, 378, 484, 484, 502, 502], "q = (1/2, 0, 1/2)": [67, 69, 78, 78, 99, 99, 120, 121, 139, 139, 151, 151, 158, 158, 169, 169, 187, 190, 210, 211, 222, 223, 279, 279, 308, 308, 322, 322, 326, 327, 358, 359, 482, 483, 518, 519]}, "dispersion_cm-1": {"(ζ, 0, 0)": {"ζ = 0": [0, 0, 0, 63, 69, 70, 108, 118, 123, 124, 144, 147, 151, 161, 169, 169, 171, 209, 214, 218, 219, 231, 253, 273, 312, 317, 319, 326, 339, 359, 362, 389, 458, 496, 500, 526], "ζ = 1/4*": [32, 41, 60, 76, 81, 87, 113, 114, 126, 138, 141, 153, 156, 166, 169, 192, 193, 201, 202, 210, 212, 221, 255, 276, 294, 311, 320, 326, 343, 357, 360, 383, 470, 489, 511, 519], "ζ = 1/2": [53, 66, 72, 74, 81, 112, 115, 131, 136, 146, 155, 158, 159, 166, 170, 172, 185, 189, 199, 214, 239, 246, 251, 262, 265, 308, 312, 329, 354, 355, 355, 370, 484, 488, 509, 517]}, "(0, ζ, 0)": {"ζ = 0": [0, 0, 0, 63, 69, 70, 108, 118, 123, 127, 141, 147, 157, 161, 169, 169, 188, 207, 214, 219, 223, 231, 253, 273, 298, 315, 317, 323, 332, 361, 363, 394, 458, 496, 501, 534], "ζ = 1/4*": [28, 53, 55, 66, 72, 87, 102, 110, 128, 133, 142, 145, 159, 161, 172, 183, 185, 193, 204, 217, 221, 230, 269, 282, 301, 302, 306, 324, 333, 342, 369, 375, 477, 485, 517, 526], "ζ = 1/2": [52, 52, 63, 63, 85, 85, 127, 127, 129, 129, 145, 145, 165, 165, 174, 174, 183, 183, 206, 206, 227, 227, 285, 285, 290, 290, 317, 317, 331, 331, 362, 362, 490, 490, 520, 520]}, "(0, 0, ζ)": {"ζ = 0": [0, 0, 0, 63, 69, 70, 109, 118, 123, 124, 147, 147, 151, 161, 169, 169, 179, 210, 214, 218, 219, 247, 253, 273, 306, 317, 319, 326, 347, 359, 362, 405, 458, 496, 500, 503], "ζ = 1/4*": [28, 31, 58, 66, 76, 88, 111, 119, 123, 144, 146, 152, 162, 167, 179, 183, 186, 199, 201, 206, 222, 236, 263, 268, 282, 321, 323, 329, 343, 351, 370, 396, 467, 488, 502, 504], "ζ = 1/2": [47, 48, 58, 59, 108, 108, 113, 113, 146, 146, 158, 158, 165, 165, 177, 178, 190, 190, 217, 218, 229, 231, 239, 241, 304, 304, 328, 329, 341, 341, 382, 383, 478, 478, 503, 503]}}, "density_of_states": {"bin_width_cm-1": 40, "percent_of_modes": [1, 9, 12, 14, 13, 11, 6, 9, 9, 5, 0, 1, 9, 1]}, "mean_frequency_cm-1": 232, "mean_frequency_by_element_cm-1": {"Ag": 146, "Zn": 184, "F": 265}, "debye_temperature_of_the_mean_frequency_K": 445, "widest_gap_cm-1": 53, "branch_groups": [{"branches": 32, "range_cm-1": [0, 405], "kinetic_energy_percent": {"F": 64, "Zn": 18, "Ag": 18}}, {"branches": 4, "range_cm-1": [458, 534], "kinetic_energy_percent": {"F": 91}}], "zero_point_energy_meV_per_atom": 43.1, "vibrational_free_energy_meV_per_atom": {"50 K": 43, "100 K": 40, "200 K": 25, "298 K": 0, "600 K": -116, "1000 K": -328}, "vibrational_entropy_J_per_K_mol_atoms": {"50 K": 2.7, "100 K": 8.7, "200 K": 19.9, "298 K": 28.2, "600 K": 44.4, "1000 K": 56.9}, "isochoric_heat_capacity_J_per_K_mol_atoms": {"50 K": 5.4, "100 K": 12.4, "200 K": 19.4, "298 K": 22.0, "600 K": 24.1, "1000 K": 24.6}, "isochoric_specific_heat_at_298_K_J_per_g_K": 0.53, "mean_on_site_force_constant_N_per_m": {"Ag": 208, "Zn": 163, "F": 98}, "rms_displacement_along_one_axis_at_298_K_Å": {"Ag": 0.103, "Zn": 0.096, "F": 0.129}, "rms_displacement_along_one_axis_at_0_K_Å": {"Ag": 0.04, "Zn": 0.043, "F": 0.068}, "rms_displacement_by_axis_at_298_K_Å": {"Ag": {"a": 0.101, "b": 0.108, "c": 0.109}, "Zn": {"a": 0.092, "b": 0.1, "c": 0.1}, "F": {"a": 0.127, "b": 0.133, "c": 0.134}}}, "structure": {"cell": {"a": 5.667, "b": 4.917, "c": 5.791, "beta": 106.8}, "sites": [["Ag", "2a", 0, 0, 0], ["Zn", "2d", 0.5, 0, 0.5], ["F", "4e", 0.1707, 0.1686, 0.4062], ["F", "4e", 0.3639, 0.6986, 0.6757]], "relaxed_in": "r²SCAN", "starting_structure": "a calculated one, made by putting other elements into a structure from the Materials Project or the Crystallography Open Database and relaxing it with the learned potential PET-OMat"}, "ground_state": {"method": "r²SCAN", "program": "dft", "energy_above_hull_meV_per_atom": 29, "magnetic_order": "antiferromagnetic"}, "notes_on_the_results": {"notes": ["The zone's boundary is listed only where a wave doubles the cell. The softest mode there has 54% of its kinetic energy on Ag, 26% on F and 20% on Zn, and moves the atoms mostly along a.", "The forces are those of its calculated antiferromagnetic order at 0 K.", "The remaining notes are on the crystal's structure and ground state.", "Started from a learned potential's guess instead, DFT relaxes the crystal into another form, with space group P2_1/c and 12.16 Å³ per atom, which is 3 meV per atom lower.", "Without a U, the gap in r²SCAN of a compound with moments on an open d shell can be several times too narrow."]}, "run_times": {"this_property": ["r²SCAN single point, 235 runs (spin-polarised): from 19 s (24 atoms, 216 k-points) to 10 min (96 atoms, 54 k-points) on 16 vCPUs, summing to 11 h.", "PBEsol+U single point, 4 runs (24 atoms, spin-polarised): from 14 s (18 k-points, light settings) to 30 s (32 k-points) on 4 vCPUs (Intel Xeon), summing to 85 s.", "PBEsol+U single point (24 atoms, 120 k-points, spin-polarised): 21 s on 16 vCPUs (Intel Xeon).", "PBEsol+U search for the lowest filling of the orbitals, 2 runs (24 atoms, 12 k-points, spin-polarised, light settings): 16 to 26 s each on 4 vCPUs (Intel Xeon).", "PBEsol+U relaxation (24 atoms, 32 k-points, spin-polarised, 6 steps): 19 s on 16 vCPUs (Intel Xeon).", "PBEsol+U single point with band energies, 3 runs (24 atoms, 120 k-points, spin-polarised): from 24 s (bands at 78 k-points) to 44 s (bands at 94 k-points) on 16 vCPUs, summing to 95 s.", "PBEsol+U DFPT permittivity and Born charges with their ground state (24 atoms, 80 k-points, further k-points of its own for the field's response, spin-polarised): 47 s on 16 vCPUs (AMD EPYC).", "phonopy, phonon spectrum and thermal properties from given force constants (12 atoms): 3 s on 4 vCPUs (AMD EPYC).", "phonopy, phonon density of states from given force constants (12 atoms): 2 s on 4 vCPUs (AMD EPYC).", "phonopy, phonon dispersion from given force constants (12 atoms): 1 s on 4 vCPUs (AMD EPYC).", "Together these used 171 vCPU-hours."]}}